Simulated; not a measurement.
{"formula": "GeNbS2", "space_group": "P6_3/mmc", "property": "electric field gradients and quadrupole couplings", "method": {"name": "r²SCAN", "program": "dft", "known_error": "In our tests on 74 crystals, 83 quadrupole couplings of various elements lay typically 10% from the measured ones, and within 25% four times in five, though small ones can be far off."}, "notes": ["The gradients are for atoms at rest. Vzz is the tensor's principal value of largest size. A coupling is the size of eQVzz/h, for the isotope's tabulated quadrupole moment Q (Stone, IAEA, INDC(NDS)-0833, 2021)."], "caution": "Some of these results are doubtful; see the notes after them.", "values": {"sites": {"Ge": {"Vzz_1e21_V_per_m2": 5.47, "asymmetry": 0.0, "isotope": "73Ge", "quadrupole_coupling_size_MHz": 25.9, "highest_NQR_line_MHz": 4.32}, "Nb": {"Vzz_1e21_V_per_m2": -4.45, "asymmetry": 0.0, "Vzz_axis": "along c", "isotope": "93Nb", "quadrupole_coupling_size_MHz": 34.4, "highest_NQR_line_MHz": 5.74}, "S": {"Vzz_1e21_V_per_m2": 2.19, "asymmetry": 0.0, "isotope": "33S", "quadrupole_coupling_size_MHz": 3.67, "highest_NQR_line_MHz": 1.84}}}, "structure": {"cell": {"a": 3.284, "c": 16.769}, "sites": [["Ge", "2a", 0, 0, 0], ["Nb", "2c", "1/3", "2/3", 0.25], ["S", "4e", 0, 0, 0.1562]], "relaxed_in": "r²SCAN", "starting_structure": "a calculated one from the Alexandria database"}, "ground_state": {"method": "r²SCAN", "program": "dft", "energy_above_hull_meV_per_atom": 134, "magnetic_order": "none"}, "notes_on_the_results": {"notes": ["By Löwdin's projections, Nb's d orbitals hold 4.21 electrons, and dxy + dx²−y² − (dxz + dyz)/2 − dz² is −0.01, with z along the axis of Vzz. These counts move charge from anions to cations, so they compare only between sites with like neighbours, and to about 0.03 electron. A positive imbalance makes Vzz more positive, but uneven p orbitals, which aren't counted, often outweigh it.", "At Ge and S, a coarser mesh of k-points may change the gradient by up to a quarter, or by 0.04 × 10²¹ V/m² where it is small."]}, "run_times": {"this_property": ["r²SCAN single point with electric field gradients (8 atoms, 3,125 k-points): 9 s on 16 vCPUs (Intel Xeon).", "r²SCAN single point with electric field gradients (8 atoms, 1,444 k-points): 24 s on 4 vCPUs (Intel Xeon).", "r²SCAN single point (8 atoms, 675 k-points): 13 s on 4 vCPUs (Intel Xeon).", "Together these used 4.9 vCPU-minutes."]}}